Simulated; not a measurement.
{"formula": "Hg3BeTe4", "space_group": "P-43m", "property": "Seebeck coefficient against doping and temperature", "of": {"carriers": "holes"}, "method": {"name": "Boltzmann equation at a constant relaxation time, on HSE06's bands with spin–orbit coupling, as our own script fitted them to its levels and r²SCAN's", "program": "The DFT code and BoltzTraP2 26.3.1", "known_error": "In our tests on 16 doped crystals with gaps under 1 eV in r²SCAN, it missed 66 measured coefficients by 20 μV/K in the median, and nine in ten by under 70."}, "notes": ["BoltzTraP2 interpolated the bands from 84 k-points that symmetry leaves distinct, and misses further points near the edges by about 1 meV.", "Each mass is that of one parabolic band with as many holes and the same conductivity or Seebeck coefficient. Those are of the holes alone, and count the undoped crystal's own among them.", "While one sign of carrier conducts, the coefficient depends on how the relaxation time changes with energy, and not on its length. The second set of values has scattering in proportion to the density of states, which in doped crystals missed measurements by more, nearly always falling short, and sometimes had the wrong sign.", "Doping only moves the Fermi level in the static crystal's bands, which is crude at 10²¹ per cm³. Phonon drag and polarons are left out, and whether the crystal can be so doped or so heated isn't calculated.", "The remaining notes are on the crystal's structure and ground state.", "The ground state's two gaps alone don't show whether spin–orbit coupling has inverted the bands.", "Without spin–orbit coupling, a narrow gap in r²SCAN+rVV10 of a compound of Sb, Te, Hg or Tl can be too wide as well as too narrow.", "With spin–orbit coupling a gap in r²SCAN+rVV10 is usually too narrow, unless the bands are inverted, so it needn't be nearer the real one than the gap without."], "caution": "Some of these results are doubtful; see the notes after them.", "structure": {"cell": {"a": 6.295}, "sites": [["Hg", "3c", 0, 0.5, 0.5], ["Be", "1a", 0, 0, 0], ["Te", "4e", 0.227, 0.227, 0.227]], "relaxed_in": "r²SCAN+rVV10", "starting_structure": "a calculated one, made by putting other elements into a structure from the Materials Project or the Crystallography Open Database and relaxing it with the learned potential PET-OMat"}, "values": {"net_doping_per_cm3": [1e+18, 1e+19, 1e+20, 1e+21], "seebeck_coefficient_microvolt_per_K": {"300 K": [491, 295, 118, 30], "600 K": [572, 380, 190, 64], "900 K": [216, 426, 241, 96]}, "seebeck_coefficient_with_scattering_by_density_of_states_microvolt_per_K": {"300 K": [448, 254, 88, 7], "600 K": [330, 332, 148, 16], "900 K": [-395, 137, 184, 31]}, "conductivity_over_relaxation_time_1e18_per_ohm_m_s": {"300 K": [0.046, 0.46, 4.6, 40], "600 K": [0.046, 0.46, 4.5, 39], "900 K": [0.075, 0.44, 4.3, 38]}, "undoped_seebeck_coefficient_microvolt_per_K": {"600 K": -398, "900 K": -258}, "undoped_seebeck_coefficient_with_scattering_by_density_of_states_microvolt_per_K": {"600 K": -496, "900 K": -322}, "undoped_conductivity_over_relaxation_time_1e18_per_ohm_m_s": {"600 K": 0.0081, "900 K": 0.11}, "undoped_carriers_of_each_sign_per_cm3": {"600 K": 2e+16, "900 K": 3.1e+17}, "fermi_level_below_the_valence_band_top_eV": {"300 K": [-0.08, -0.02, 0.07, 0.35], "600 K": [-0.22, -0.1, 0.04, 0.34], "900 K": [-0.37, -0.2, 0.0, 0.32]}, "conductivity_mass_in_electron_masses": {"300 K": [0.61, 0.61, 0.61, 0.71], "600 K": [0.62, 0.62, 0.62, 0.72], "900 K": [0.64, 0.64, 0.65, 0.75]}, "seebeck_mass_in_electron_masses": {"300 K": [0.98, 0.98, 0.95, 1.0], "600 K": [0.96, 0.96, 0.95, 1.1], "900 K": [0.97, 0.97, 0.98, 1.1]}, "highest_power_factor_over_relaxation_time_1e10_W_per_m_K2_s": {"300 K": 6.5, "600 K": 18, "900 K": 35}, "doping_at_that_power_factor_per_cm3": {"300 K": 7e+19, "600 K": 2e+20, "900 K": 1e+21}, "seebeck_coefficient_at_that_power_factor_microvolt_per_K": {"300 K": 139, "600 K": 135, "900 K": 96}, "with_a_coefficient_of_at_least_100_microvolt_per_K": {"highest_power_factor_over_relaxation_time_1e10_W_per_m_K2_s": {"900 K": 34}, "doping_at_that_power_factor_per_cm3": {"900 K": 9e+20}, "seebeck_coefficient_at_that_power_factor_microvolt_per_K": {"900 K": 100}}, "gap_of_these_bands_eV": 0.63}, "ground_state": {"method": "r²SCAN+rVV10", "program": "dft", "energy_above_hull_meV_per_atom": 28, "magnetic_order": "none"}, "notes_on_the_results": {"notes": ["The bands are r²SCAN's, corrected by a fit to HSE06's own levels at 34 k-points. Near the edges the fit misses a point that is left out of it by about 2 meV, on average.", "The bands have a gap of 0.63 eV, against a gap of 0.29 eV in r²SCAN with spin–orbit coupling.", "Within 0.3 eV of their top, the valence bands have maxima at Γ (one valley, shared by 2 bands).", "The undoped crystal's own electrons and holes change the coefficient by 10 μV/K or more up to 10¹⁸ per cm³ at 900 K, and the second set's often at heavier doping and lower temperature too. Those values hang on the gap, and on giving electrons and holes the same relaxation time.", "The undoped values hang on the gap, and the coefficient above all on the assumption that electrons and holes have the same relaxation time. At 600 K they hold only for a perfect crystal, since a real one's defects can outnumber so few carriers. At 300 K the gap is too wide for the sums to give them.", "The highest power factor is sought among the dopings of 10¹⁷ to 10²¹ per cm³ that give the coefficient the carriers' own sign, and leave the Fermi level within 0.5 eV of the gap. At 900 K it is still rising at one of those limits. At 900 K its coefficient is under 100 μV/K in size, so the carriers' own conduction of heat would leave a poor thermoelectric."]}, "run_times": {"this_property": ["r²SCAN single point, 2 runs (8 atoms): 8 s (54 k-points) and 9 s (256 k-points) on 4 vCPUs (AMD EPYC).", "r²SCAN single point with band energies, 2 runs (8 atoms, 5×5×5 k-mesh): 8 s (bands at 2 k-points) and 12 s (bands at 36 k-points) on 4 vCPUs (AMD EPYC).", "r²SCAN+SOC single point with band energies, 4 runs (8 atoms, 5×5×5 k-mesh): from 10 s (bands at 8 k-points) to 29 s (bands at 60 k-points) on 16 vCPUs, summing to 68 s.", "r²SCAN+SOC single point with band energies (8 atoms, 5×5×5 k-mesh, bands at 4 k-points): 46 s on 4 vCPUs (Intel Xeon Platinum 8259CL).", "Gaussian-process model of a hybrid's correction to the bands, 3 runs: 1 to 2 s each on 4 vCPUs (AMD EPYC), summing to 4 s.", "HSE06+SOC single point with band energies, 3 runs (8 atoms, 3×3×3 k-mesh, light settings): from 68 s (bands at 9 k-points) to 2.6 min (bands at 12 k-points) on 16 vCPUs (AMD EPYC), summing to 4.9 min.", "BoltzTraP2, band interpolation and Boltzmann transport (8 atoms, 14 bands, 84 irreducible k-points): 9 s on 4 vCPUs (AMD EPYC).", "BoltzTraP2, band interpolation and search for valleys (8 atoms, 14 bands, 84 irreducible k-points): 6 s on 4 vCPUs (AMD EPYC).", "Together these used 1.7 vCPU-hours."]}}